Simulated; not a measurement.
{"formula": "CuAs2O6", "space_group": "C2/c", "property": "surface energy and band edges", "of": {"face": "(1 0 0)", "termination": "half a plane of Cu, with O at 1.07 Å beneath it as cut"}, "method": {"name": "r²SCAN on a slab, with HSE06 for the band edges that are marked so", "program": "dft", "known_error": "Magnets with a gap are untested, and on ten faces of other crystals ionisation energies were on average 0.8 eV too low in r²SCAN and 0.4 eV off in HSE06, and up to 1.7 and 1.1 too low."}, "notes": ["The slab was started in the crystal's magnetic order, and no other was tried at the face.", "The band edges are the crystal's own, and leave out the face's states in the gap.", "The moments are sizes, for each element's outermost atoms, however deep those lie. Each is within a sphere whose radius is about 0.4 of its atom's shortest bond, so a change in that bond at the face changes the value by that alone.", "The cut leaves half of one plane on each side, and a face that ends in a whole plane can have very different values.", "The cut breaks 12.6 Cu–O (1.93 to 2.21 Å) bonds per nm², for the two new faces together.", "The slab's atoms weren't shaken in DFT, so any distortion that orders the orbitals at the face may have been missed. In our tests with a U on six faces whose ions have a choice of orbitals, shaking lowered two surface energies, by 12 and 23%.", "The slab is bare and stoichiometric. A learned potential (PET-OMat) chose its cut and starting positions, from which r²SCAN relaxed it, with its middle held. A reconstruction may have been missed.", "The remaining notes are on the crystal's structure and ground state.", "r²SCAN can choose the wrong magnetic order, or give one to a crystal that really has none."], "caution": "Some of these results are doubtful; see the notes after them.", "values": {"surface_energy_J_per_m2": 0.6, "ionisation_energy_eV": 6.31, "electron_affinity_eV": 5.5, "ionisation_energy_hse06_eV": 7.85, "electron_affinity_hse06_eV": 4.26, "gap_at_face_eV": 0.42, "empty_surface_states_below_conduction_bottom_eV": 0.39, "tensile_surface_stress_averaged_over_directions_N_per_m": -0.8, "outer_atoms_move_out_from_slab_middle_A": {"Cu": -0.8}, "moment_within_spheres_of_topmost_atoms_μB": {"Cu": 0.61}, "their_moment_within_spheres_in_the_crystal_μB": {"Cu": 0.72}}, "structure": {"cell": {"a": 10.374, "b": 9.001, "c": 5.271, "beta": 111.12}, "sites": [["Cu", "4e", 0, 0.1022, 0.25], ["As", "8f", 0.218, 0.4011, 0.2546], ["O", "8f", 0.1101, 0.0789, 0.6311], ["O", "8f", 0.1439, 0.4966, 0.4563], ["O", "8f", 0.1552, 0.2324, 0.1987]], "relaxed_in": "r²SCAN", "starting_structure": "a calculated one from the Alexandria database", "slab": {"atoms": 90, "thickness_A": 24.2, "surface_cell": {"a": 5.27, "b": 9.0, "gamma": 90.0}}}, "ground_state": {"method": "r²SCAN", "program": "dft", "energy_above_hull_meV_per_atom": 28, "magnetic_order": "antiferromagnetic"}, "notes_on_the_results": {"notes": ["Relaxing moves O atoms by up to 1.6 Å, so the values are of a face that has rearranged, and may no longer end as it was cut.", "The surface energy isn't converged with thickness, or else the two slabs' spins or orbitals are in different states: a thinner slab gives 0.65 J/m².", "The surface stress isn't converged with thickness: a thinner slab gives -0.6 N/m.", "Another cut of this face gives 0.58 J/m².", "The remaining notes are on the crystal's structure and ground state.", "The crystal lies 28 meV per atom above another structure of this formula, one from Alexandria in space group C2/m.", "Without a U, the gap in r²SCAN of a compound with moments on an open d shell can be several times too narrow."]}, "run_times": {"this_property": ["The learned potential PET-OMat, first guess at the structure, which DFT may not use (18 atoms): 9 s on 4 vCPUs (Intel Xeon).", "The learned potential PET-OMat, screening and relaxations of candidate slabs, 3 runs (at most 96 atoms): from 2.2 min (1 face) to 6.8 min (13 faces) on 16 vCPUs, summing to 12 min.", "r²SCAN relaxation in a fixed cell, 7 runs (spin-polarised, cell with vacuum): from 1.7 min (54 atoms, 12 k-points, 10 steps) to 8.1 min (90 atoms, 15 k-points, 10 steps) on 16 vCPUs, summing to 27 min.", "r²SCAN single point, 13 runs (spin-polarised): from 25 s (54 atoms, 8 k-points, cell with vacuum) to 8.0 min (90 atoms, 24 k-points, cell with vacuum) on 16 vCPUs, summing to 27 min.", "r²SCAN single point with band energies, 4 runs (spin-polarised): from 20 s (18 atoms, 90 k-points, bands at 1 k-point) to 6.5 min (90 atoms, 24 k-points, bands at 18 k-points, cell with vacuum) on 16 vCPUs, summing to 13 min.", "r²SCAN single point with band energies (18 atoms, 36 k-points, bands at 1 k-point, spin-polarised): 32 s on 4 vCPUs (Intel Xeon).", "HSE06 single point with band energies (18 atoms, 36 k-points, bands at 2 k-points, spin-polarised): 34 s on 16 vCPUs (AMD EPYC).", "HSE06 single point, 3 runs (spin-polarised, cell with vacuum): from 3.8 min (36 atoms, 12 k-points) to 8.8 min (54 atoms, 8 k-points) on 16 vCPUs (Intel Xeon), summing to 20 min.", "Together these used 27 vCPU-hours.", "These runs were for 4 cuts of its faces together."]}}